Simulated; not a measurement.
{"formula": "CaNiCoO(PO4)2", "space_group": "Pm", "property": "effective masses", "method": {"name": "r²SCAN+U without spin–orbit coupling or phonons, as the bare bands' conductivity masses, averaged over each edge's carriers at 300 K", "program": "The DFT code and BoltzTraP2 26.3.1"}, "notes": ["A carrier's mass is the harmonic mean over directions.", "The distance to the next band is the least at one k-point, among the states within 0.1 eV of the edge.", "A density-of-states mass is that of one band with both spins which would hold as many carriers.", "The moments are held in their order, which a real crystal may have lost at 300 K. Another order, even of nearly the same energy, can halve or double a heavy mass.", "Values are capped at 50 mₑ. A heavier mass is only rough, and the interpolation's noise can make it far too light.", "These masses can depend strongly on the U, and with the same U two codes differed by a quarter in one of our tests. Real carriers in such a crystal may hop as small polarons, which are left out.", "Coordinates of k are in the reciprocal axes of the conventional cell.", "The remaining notes are on the crystal's structure and ground state.", "In our tests on oxides, the gap in r²SCAN with a U missed measured ones by 0.5 eV on average, and was about as often too wide as too narrow.", "r²SCAN+U can choose the wrong magnetic order, or give one to a crystal that really has none."], "caution": "Some of these results are doubtful; see the notes after them.", "structure": {"cell": {"a": 7.298, "b": 6.409, "c": 14.032, "beta": 90.81}, "sites": [["Ca", "1a", 0, 0, 0], ["Ca", "1a", 0.2457, 0, 0.4935], ["Ca", "1b", 0.4911, 0.5, 0.0623], ["Ca", "1b", 0.7478, 0.5, 0.5547], ["Ni", "2c", 0.3701, 0.2504, 0.2776], ["Ni", "2c", 0.8666, 0.2502, 0.7752], ["Co", "1a", 0.5134, 0, 0.8988], ["Co", "1a", 0.7133, 0, 0.3947], ["Co", "1b", 0.0274, 0.5, 0.1577], ["Co", "1b", 0.2082, 0.5, 0.6599], ["P", "1a", 0.0151, 0, 0.215], ["P", "1a", 0.2263, 0, 0.7116], ["P", "1a", 0.4833, 0, 0.0857], ["P", "1a", 0.7584, 0, 0.5814], ["P", "1b", 0.2654, 0.5, 0.4702], ["P", "1b", 0.5085, 0.5, 0.8413], ["P", "1b", 0.7267, 0.5, 0.3381], ["P", "1b", 0.9777, 0.5, 0.9701], ["O", "1a", 0.0497, 0, 0.7713], ["O", "1a", 0.2009, 0, 0.2691], ["O", "1a", 0.3271, 0, 0.008], ["O", "1a", 0.3946, 0, 0.7761], ["O", "1a", 0.5104, 0, 0.3378], ["O", "1a", 0.5777, 0, 0.5232], ["O", "1a", 0.658, 0, 0.0229], ["O", "1a", 0.73, 0, 0.8208], ["O", "1a", 0.8617, 0, 0.2848], ["O", "1a", 0.9003, 0, 0.4981], ["O", "1b", -0.0073, 0.5, 0.7223], ["O", "1b", 0.0879, 0.5, 0.5318], ["O", "1b", 0.1601, 0.5, 0.0273], ["O", "1b", 0.2318, 0.5, 0.214], ["O", "1b", 0.3465, 0.5, 0.7731], ["O", "1b", 0.4189, 0.5, 0.5468], ["O", "1b", 0.5394, 0.5, 0.2853], ["O", "1b", 0.6876, 0.5, 0.7854], ["O", "1b", 0.8379, 0.5, 0.0543], ["O", "1b", 0.8768, 0.5, 0.266], ["O", "2c", 0.0095, 0.1871, 0.1453], ["O", "2c", 0.2262, 0.1881, 0.6435], ["O", "2c", 0.2675, 0.3034, 0.4085], ["O", "2c", 0.4759, 0.1968, 0.1464], ["O", "2c", 0.5048, 0.3106, 0.9098], ["O", "2c", 0.7349, 0.3128, 0.4073], ["O", "2c", 0.7776, 0.1969, 0.6415], ["O", "2c", 0.9568, 0.3022, 0.9104]], "relaxed_in": "r²SCAN+U (U = 2.4 eV on Ni and 2.3 eV on Co)", "starting_structure": "a calculated one from the Materials Project"}, "values": {"electron_mass_mₑ": 4.1, "electron_masses_by_direction_mₑ": {"along b": 1.4, "along a": "over 50", "normal to the ab plane": "over 50"}, "electron_density_of_states_mass_mₑ": 3.6, "effective_density_of_conduction_states_at_300_K_per_cm3": 1.7e+20, "conduction_bottom_at": "zone-boundary point k = (0.5, 0.5, 0)", "distance_to_the_next_conduction_band_of_its_spin_eV": 0.12, "distance_to_the_conduction_bottom_of_the_other_spin_eV": 0.07, "hole_mass_mₑ": 6.1, "hole_masses_by_direction_mₑ": {"along b": 2.0, "at 2° from the normal to the bc plane": "over 50", "at 2° from c": "over 50"}, "hole_density_of_states_mass_mₑ": 4.5, "effective_density_of_valence_states_at_300_K_per_cm3": 2.4e+20, "valence_top_at": "Γ", "distance_to_the_next_valence_band_of_its_spin_eV": 0.16, "distance_to_the_valence_top_of_the_other_spin_eV": 0.2}, "ground_state": {"method": "r²SCAN+U", "program": "dft", "energy_above_hull_meV_per_atom": 73, "magnetic_order": "ferrimagnetic", "kind_of_order_is_decided_in_this_method": false}, "notes_on_the_results": {"notes": ["Electrons, whose edge lies at the zone-boundary point k = (0.5, 0.5, 0): 1.40 mₑ along b, 64 along a and 330 normal to the ab plane, with a harmonic mean of 4.10. Their density-of-states mass, that of one band with both spins which would hold as many carriers as all their valleys do, is 3.57 mₑ. At the edge's own wavevector, the next band of its spin lies 0.97 eV higher. Among the states within 0.1 eV of the edge, that vertical distance falls to about 0.12 eV. The other spin's edge lies about 0.07 eV higher.", "Holes, whose edge lies at Γ: 2.05 mₑ along b, 240 at 2° from the normal to the bc plane and 1900 at 2° from c, with a harmonic mean of 6.09. Their density-of-states mass, that of one band with both spins which would hold as many carriers as all their valleys do, is 4.53 mₑ. At the edge's own wavevector, the next band of its spin lies 0.25 eV lower. Among the states within 0.1 eV of the edge, that vertical distance falls to about 0.16 eV. The other spin's edge lies about 0.20 eV lower.", "HSE06 puts the conduction bottom at zone-boundary point k = (0.5, 0, −0.5), so the electrons' masses may differ from these.", "HSE06 puts the valence top at zone-boundary point k = (0, 0.5, 0.5), so the holes' masses may differ from these.", "The gap of these bands, 0.29 eV, is well under HSE06's, 1.25, but HSE06 can overstate the gaps of such compounds, so either may be the nearer.", "The real crystal may be a metal, without these band edges.", "The remaining notes are on the crystal's structure and ground state.", "Started from a learned potential's guess instead, DFT relaxes the crystal into another form, with space group Pnma and 11.66 Å³ per atom, which is 9 meV per atom lower, and which the energy above the hull doesn't count.", "The magnetic order is undecided, since the lowest states are too close to rank with confidence."], "on_the_method": {"known_error": "We have no test on magnets or on bands as narrow as its electrons' and holes', whose masses depend strongly on the functional and the U, and whose real carriers often hop as small polarons."}}, "run_times": {"this_property": ["r²SCAN+U single point with band energies, 8 runs (56 atoms, 64 k-points, spin-polarised): from 3.0 min (bands at 30 k-points) to 12 min (bands at 160 k-points) on 16 vCPUs, summing to 46 min.", "BoltzTraP2, band interpolation and Boltzmann transport (56 atoms, 18 bands, 443 irreducible k-points): 8 s on 4 vCPUs (Intel Xeon).", "Together these used 12 vCPU-hours."]}}